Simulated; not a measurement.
{"property": "capture of carriers at a defect's level", "host": "monoclinic HfO₂", "formula": "HfO2", "space_group": "P2_1/c", "defect": "La on a site of Hf next to an interstitial F", "symbol": "La_Hf–F_i", "level": "(-1/-2)", "series": ["Capture at the levels of La_Hf–F_i in monoclinic HfO₂", "Capture at the (-1/-2) level of La_Hf in monoclinic HfO₂, alone and with a neighbouring defect", "Capture at the (-1/-2) level of F_i in monoclinic HfO₂, alone and with a neighbouring defect"], "method": "Every value is calculated by DFT, and not measured, in our plane-wave PAW DFT code. Each is under its method's name: the screened hybrid HSE06; DD-r²SCAN, which is r²SCAN with a share of 1/ε∞ = 0.22 of unscreened exact exchange; the middle-range hybrid HISS; or plain r²SCAN, whose gap is too narrow. The cell has 144 sites, on r²SCAN's lattice, with one mean-value k-point and smooth cutoffs centred on 510 eV (HSE06 and HISS) and 570 eV (DD-r²SCAN and r²SCAN). Each charge's start came from a search of many sites, shapes and spins in r²SCAN and HSE06, on an earlier build. HSE06 relaxed those starts. To find two states that a downhill path joins, one charge's structure is then given the other charge and relaxed. Each method relaxed both states at those spins, and followed each along the line through the minima, with closed shells kept unpolarised. Lower electronic states were searched for at both minima's structures, and not at the other points. The points take a looser SCF tolerance than the default, which moved a test's energy by under 0.2 meV. Where the carrier leaves its orbital on the defect, the difference of the two curves is extended as a straight line. Levels have Kumagai and Oba's correction (Phys. Rev. B 89, 195205), and count from that method's own band edges. The ions beyond the cell are added, as a second vibration that a point charge displaces, to the relaxation energies, Huang–Rhys factors, light, barriers and cross-sections. Cross-sections follow Alkauskas, Yan and Van de Walle (Phys. Rev. B 90, 075202), on each method's anharmonic curves. All take HSE06's electron–phonon coupling with the bands within 26 meV of the edge, uncorrected for the cell's charge, and a point charge's Sommerfeld factor at HSE06's harmonic mean mass. That analysis is by our own code. There is no spin–orbit coupling, dispersion term, vibrational entropy or narrowing of the gap by vibrations.", "lab_check": {"result": "This kind missed most of the marks that were set before it was compared with measurements. Only its levels passed. The figures are HSE06's, mostly for Si, Ge and GaN, and no gate oxide or silicon nitride was checked.", "levels": "Passed in HSE06 and DD-r²SCAN, and missed in the other two. 55 of 57 were found, and missed by 0.13 eV on average (10% of the gap), and by up to 0.67. DD-r²SCAN's missed by 0.13, HISS's by 0.18 and r²SCAN's by 0.28. Differences within a host missed by 0.14 eV, which is 90% of their mean size, though those over 0.2 eV had the right sign in 93% of pairs. The only three in oxides (Ga₂O₃ and ZnO) were all about 0.4 eV too shallow (34 to 71% of their depth). HSE06's gaps of GaN and AlN are 8% too narrow, and the other hybrids' 5 to 16% too wide. Oxides' gaps may be further off.", "relaxation_energies": "Missed. 20 were too large by 0.17 eV on average (53% of the measured mean), as an offset and not a factor, and the other hybrids' were larger still. In GaN about 0.07 eV of that comes from how the measured ones are defined. Changes within a host were good to 28%, and those over 0.1 eV had the right sign in 96% of pairs. Ten phonon energies were 37% too low, largely as they leave out the ions beyond the cell.", "light": "Missed. All 16 energies were too low, by 0.45 eV on average (17%; DD-r²SCAN's missed by 12% and HISS's by 11%) and by up to 1.3 in ZnO, though changes over 0.2 eV within a host all had the right sign. Ten widths in GaN were within 11% on average, but their order was unreliable.", "cross_sections": "Missed badly. 30 of 44 got a value. The 16 that release under three times their relaxation energy were off by a median factor of 10, and by up to 10⁵. The other 14 were off by a median factor of about 6,000, and by up to 10¹⁰ or more, nearly all too low, as were all 7 at attractive centres.", "barriers": "Missed. The cross-sections' own had a value for only 11, which missed by 0.02 eV on average, or as much as their size. Of the 16 classical barriers on the curves, 8 were under 0.1 eV, and the rest were 0.12 to 2.3 eV. So a high barrier or a small cross-section here doesn't show that the real capture is slow."}, "known_error": "A random sample, of 69 levels of 25 defects, was repeated in HSE06 in a cell about twice as large, at one k-point. In gaps over 2 eV the levels moved by 0.3% of the gap on average, the relaxation energies by 1.5% of their mean and the barriers by 5% of theirs. In narrower gaps those were 1.3%, 7% and 27%, the last mostly in a few cases. Cross-sections typically moved under twofold, but at worst by over 10⁵ (in Ge). By the later, fuller set of those repeats, about one in nine distances between the minima, and one in seven Huang–Rhys factors, moved by 10% or more. Searching 26 crossings in all coordinates changed their barriers by about 20% of their mean, and lowered 5 by over 0.1 eV. In a small cell, VASP's HSE06 repeated 172 sums of the two relaxation energies to 0.3% of their mean in the wider gaps, and to 0.5% in the narrower. In one more it ended in another electronic state, and was 55% higher. A barrier that rests on an extended curve is rough. Searching 61 defects again, with three times the random moves, found a lower state at 7 of their 183 stable charges (4%).", "definitions": "Q is the mass-weighted distance along the straight line from the higher charge's minimum (x = 0) to the lower's (x = 1). A charge's relaxation energy is its energy at the other's structure above its own minimum. Its phonon energy is from the cell's curvature along Q about that minimum, and its Huang–Rhys factor counts the phonons in its relaxation. A barrier on the curves is the least classical energy at which the two states meet, with the carrier at its band's edge. Tunnelling or a crossing off the line can make a real activation energy far lower, and a repulsive centre's field adds to it. Marcus's is (released − λ)²/4λ, for the mean relaxation energy λ, where the two are within twofold. A capture is inverted if it releases more than the final charge's relaxation energy. Light's energies are vertical ones, between the level and that band's edge. They're given where they lie in the gap and both charges keep the carrier on the defect, and don't show that it glows. A width is at half height, for a Gaussian. It takes one vibration along the line for all those in the cell, and so is narrower than they would give wherever soft and stiff ones both take part. A cross-section is for direct capture by many phonons alone, into one final structure, and is the coefficient over √(3kT/m), with the density-of-states mass. It leaves out capture through excited or hydrogen-like states, other vibrations, Auger capture and light, so a real one can be far larger. The carrier is taken to be in its band, though many oxides trap holes by themselves. A host's atom between the sites, with an empty site beside it, has sometimes just swung aside by about 1 Å, with its bonds whole. A small v is a vacancy.", "notes_with_values_in_HSE06_unless_they_name_another_method": ["In this host HSE06 traps a hole with no defect, about 0.11 eV from its band's edge. So a defect binds one only by as much as its level is deeper than that.", "Some of these results are doubtful; see the notes after them."], "band_gap_eV": {"HSE06": 5.72, "DD-r²SCAN": 6.58, "HISS": 6.58, "r²SCAN": 4.59}, "level_above_valence_band_eV": {"HSE06": 1.55, "DD-r²SCAN": 1.99, "HISS": 2.01, "r²SCAN": 0.9}, "distance_between_the_minima_u½Å": {"HSE06": 3.37, "DD-r²SCAN": 3.37, "HISS": 3.39, "r²SCAN": 3.23}, "longest_move_of_an_atom_Å": {"HSE06": 0.23, "DD-r²SCAN": 0.23, "HISS": 0.23, "r²SCAN": 0.2}, "part_of_each_relaxation_energy_from_ions_beyond_the_cell_eV": 0.28, "states": [{"charge": -1, "net_spin_μB": 1, "structure_in_HSE06": "One O lies between the sites, with 3 O at 2.06 to 2.63 Å, 3 Hf at 2.15 to 2.84 Å, 1 F at 2.32 Å and 1 La at 2.45 Å. One La lies on a 7-fold site of Hf, with 7 O at 2.27 to 2.47 Å and 1 F at 2.44 Å. One F lies between the sites, with 2 Hf at 2.17 to 2.41 Å, 7 O at 2.32 to 2.72 Å and 1 La at 2.44 Å. A 3-fold site of O is empty, 1.05 Å from the O, 1.91 Å from the La and 1.33 Å from the F.", "relaxation_is_a_rough_one_from_an_extended_curve_in": "r²SCAN", "relaxation_energy_eV": {"HSE06": 1.34, "DD-r²SCAN": 1.43, "HISS": 1.54, "r²SCAN": 1.04}, "phonon_energy_meV": {"HSE06": 30, "DD-r²SCAN": 31, "HISS": 32, "r²SCAN": 28}, "Huang_Rhys_factor": {"HSE06": 38.0, "DD-r²SCAN": 40.0, "HISS": 43.0, "r²SCAN": 30.0}}, {"charge": -2, "net_spin_μB": 0, "structure_in_HSE06": "One La lies on a 7-fold site of Hf, with 7 O at 2.27 to 2.49 Å and 1 F at 2.47 Å. One F lies between the sites, with 3 Hf at 2.21 to 2.83 Å, 7 O at 2.35 to 2.72 Å and 1 La at 2.47 Å. Those two atoms are 2.47 Å apart.", "relaxation_energy_eV": {"HSE06": 1.75, "DD-r²SCAN": 1.79, "HISS": 1.85, "r²SCAN": 1.54}, "phonon_energy_meV": {"HSE06": 33, "DD-r²SCAN": 33, "HISS": 34, "r²SCAN": 32}, "Huang_Rhys_factor": {"HSE06": 48.0, "DD-r²SCAN": 49.0, "HISS": 50.0, "r²SCAN": 43.0}}], "electron_capture": {"reaction": "La_Hf–F_i(-1) + e⁻ → La_Hf–F_i(-2)", "centre": "repulsive", "energy_released_eV": {"HSE06": 4.17, "DD-r²SCAN": 4.59, "HISS": 4.57, "r²SCAN": 3.68}, "Marcus's_barrier_eV": {"HSE06": 1.12, "DD-r²SCAN": 1.39, "HISS": 1.22, "r²SCAN": 1.11}, "emitted_light_eV": {"HSE06": 2.42, "DD-r²SCAN": 2.81, "HISS": 2.71, "r²SCAN": 2.14}, "its_width_at_0_K_eV": {"HSE06": 0.66, "DD-r²SCAN": 0.66, "HISS": 0.67, "r²SCAN": 0.62}, "absorbed_light_that_frees_the_carrier_eV": {"HSE06": 5.51, "DD-r²SCAN": 6.02, "HISS": 6.1}, "doubts_on_the_cross_section": "The coupling along the line is very weak, as it is where symmetry forbids it, so other vibrations, or a band just past the edge, may carry the capture.", "direct_multiphonon_cross_section_at_300_K_cm²": {"HSE06": "under 1e-24", "DD-r²SCAN": "under 1e-24", "HISS": "under 1e-24", "r²SCAN": "under 1e-24"}, "in_HSE06": {"coupling_eV_per_u½Å": 0.0029, "coupling_taken_at": "La_Hf–F_i(-2)", "Sommerfeld_factor_at_300_K": 0.009}}, "hole_capture": {"reaction": "La_Hf–F_i(-2) + h⁺ → La_Hf–F_i(-1)", "centre": "attractive", "energy_released_eV": {"HSE06": 1.55, "DD-r²SCAN": 1.99, "HISS": 2.01, "r²SCAN": 0.9}, "barrier_rests_on_an_extended_curve_in": "HSE06, DD-r²SCAN, HISS and r²SCAN", "barrier_on_the_curves_eV": {"HSE06": 0.01, "DD-r²SCAN": 0.08, "HISS": 0.05, "r²SCAN": 0.01}, "Marcus's_barrier_eV": {"HSE06": 0.0, "DD-r²SCAN": 0.02, "HISS": 0.01, "r²SCAN": 0.03}, "emitted_light_eV": {"HSE06": 0.21, "DD-r²SCAN": 0.56, "HISS": 0.47}, "absorbed_light_that_frees_the_carrier_eV": {"HSE06": 3.3, "DD-r²SCAN": 3.77, "HISS": 3.86, "r²SCAN": 2.44}, "doubts_on_the_cross_section": "A value over 1.4e-14 cm² passes what s-wave scattering allows at 300 K, so it only shows that the capture is very fast.", "direct_multiphonon_cross_section_at_300_K_cm²": {"HSE06": 4.5e-13, "DD-r²SCAN": 8.1e-14, "HISS": 1.6e-13, "r²SCAN": 4.8e-13}, "its_range_among_the_hybrids_in_decades": 0.7, "in_HSE06": {"coupling_eV_per_u½Å": 0.021, "coupling_taken_at": "La_Hf–F_i(-1)", "Sommerfeld_factor_at_300_K": 30.0, "coefficient_at_300_K_cm³_per_s": 3e-06, "cross_section_cm²": {"150 K": 8.7e-13, "450 K": 2.9e-13}, "its_activation_energy_near_300_K_eV": -0.03}}, "agreement_between_methods": {"the_level_lies": {"in the gap's lower half": "HSE06, DD-r²SCAN, HISS and r²SCAN"}, "the_lower_barrier_on_the_curves_is": {"the hole's": "HSE06, DD-r²SCAN, HISS and r²SCAN"}, "the_electron's_capture_is": {"inverted": "HSE06, DD-r²SCAN, HISS and r²SCAN"}, "the_hole's_capture_is": {"inverted": "HSE06, DD-r²SCAN and HISS", "not inverted": "r²SCAN"}, "range_of_λ_among_the_hybrids_as_percent_of_its_mean": 9}, "atoms_in_HSE06": {"orbital_that_takes_the_carrier": "By Löwdin's projections at x = 0.5 and one k-point, which can make like atoms differ, it has 48% on O1 (mostly p) and 30% on O2 (mostly p), and 2% on the half of the atoms that is furthest from the defect.", "bonds_and_near_distances_that_change_most_Å_from_-1_to_-2": ["O1–O2 2.06 → 2.40", "Hf3–F1 2.410 → 2.210", "Hf1–O1 2.168 → 1.995", "O10–Hf2 2.215 → 2.348", "O1–La1 2.449 → 2.343", "O11–Hf1 2.190 → 2.296", "Hf4–O2 2.135 → 2.031"], "columns": "atom | place at x = 0, in Å from the defect's middle | move to x = 1, in Å | moments at x = 0 and 1, in μB | Bader charges likewise", "nearest_atoms": ["F1 | -0.96 0.34 0.86 | -0.04 0.12 0.19 | 0.03 0.00 | -0.81 -0.82", "O1 | -0.09 -0.93 -0.87 | -0.04 0.06 0.17 | 0.54 0.00 | -1.00 -1.34", "La1 | 1.33 0.78 0.15 | -0.04 -0.01 0.03 | 0.01 0.00 | 2.20 2.19", "O2 | 0.25 -0.95 -2.91 | 0.03 0.04 -0.16 | 0.35 0.00 | -1.14 -1.34", "Hf1 | -1.46 -1.75 0.59 | 0.05 0.06 -0.01 | 0.02 0.00 | 2.79 2.77", "Hf2 | -1.11 0.48 -2.14 | 0.09 -0.12 0.00 | -0.01 0.00 | 2.75 2.74", "O3 | 0.31 2.68 0.85 | 0.02 0.03 0.00 | 0.00 0.00 | -1.34 -1.34", "O4 | 2.19 -0.75 1.69 | 0.00 -0.01 0.01 | 0.00 0.00 | -1.40 -1.41", "O5 | 0.58 1.59 -1.91 | 0.02 -0.01 0.01 | 0.00 0.00 | -1.35 -1.35", "O6 | -0.79 -1.26 2.62 | 0.01 -0.01 0.01 | 0.00 0.00 | -1.36 -1.36", "Hf3 | -1.84 0.43 3.10 | 0.00 0.02 -0.01 | 0.00 0.00 | 2.78 2.78", "O7 | 3.08 2.06 -0.95 | 0.00 -0.01 0.01 | 0.00 0.00 | -1.40 -1.41", "O8 | 2.70 -0.79 -1.13 | -0.01 0.00 -0.01 | 0.00 0.00 | -1.39 -1.39", "O9 | -3.10 -0.63 1.56 | -0.01 0.01 -0.01 | 0.00 0.00 | -1.40 -1.41", "O10 | -2.09 2.01 -0.88 | 0.00 0.00 0.03 | 0.00 0.00 | -1.41 -1.41", "Hf4 | -0.60 -1.73 -4.71 | 0.02 0.03 -0.03 | 0.01 0.00 | 2.77 2.76", "O11 | -2.54 -3.28 1.74 | -0.02 -0.02 0.02 | 0.00 0.00 | -1.40 -1.41", "O12 | 0.59 -0.21 -5.39 | 0.04 -0.02 -0.11 | 0.02 0.00 | -1.35 -1.36"]}, "curves_in_HSE06": {"columns": "x | Q in u½Å | the cell's energy in eV above its own minimum, of La_Hf–F_i(-1) | of La_Hf–F_i(-2). Brackets mark a point that the curve leaves out, as one charge's electrons are changing their state there or before it, and a dash one that wasn't obtained.", "points": ["-1.30 | -4.38 | 2.622 | (7.777)", "-0.99 | -3.32 | 1.424 | 6.068", "-0.67 | -2.26 | 0.621 | 4.237", "-0.34 | -1.16 | 0.155 | 2.695", "0.00 | 0.00 | 0.000 | 1.467", "0.25 | 0.84 | 0.074 | 0.819", "0.50 | 1.68 | 0.288 | 0.362", "0.75 | 2.52 | 0.624 | 0.090", "1.00 | 3.37 | 1.054 | 0.000", "1.31 | 4.41 | (1.378) | 0.141", "1.64 | 5.52 | – | 0.605", "1.97 | 6.63 | – | 1.409", "2.30 | 7.76 | – | 2.613"]}, "host_crystal": {"primitive_cell_Å": ["5.1136 0.0000 -0.0068", "0.0000 5.1816 0.0000", "-0.8647 0.0000 5.2237"], "supercell_matrix": [[-1, 2, -1], [1, 2, 1], [2, -1, -1]], "nearest_image_Å": 12.4, "means_over_directions_in_r²SCAN": {"optical_permittivity": 4.55, "static_permittivity": 17.6, "mean_longitudinal_optical_phonon_meV": 83}, "masses_of_one_band_and_valley_in_HSE06": {"electron": {"density_of_states": 1.6, "harmonic_mean": 1.3}, "hole": {"density_of_states": 3.1, "harmonic_mean": 2.7}}}, "notes_on_the_results": {"notes_with_values_in_HSE06_unless_they_name_another_method": ["This La_Hf–F_i(-1) lies 0.04 eV above the lowest that was found at that charge. The level between the two charges' lowest states is at 1.59 eV from the valence band's edge.", "La_Hf–F_i(-1) is never the lowest charge (a negative U), by at least 0.37 eV: 0 and -2 are equal at 1.96 eV from the valence band's edge.", "When the lowest La_Hf–F_i(-1) was given an electron, it relaxed to a state 0.31 eV above the lowest La_Hf–F_i(-2)."]}, "run_times": ["HSE06 relaxation and search for lower electronic states in our DFT code, 4 runs (145 atoms): 29 to 42 s each on one H100.", "HSE06 in our DFT code: both charges' relaxations, the points of both curves, and the searches for lower electronic states (145 atoms): 219 s on one H100.", "HSE06 relaxation of the perfect supercell, and band edges in the primitive cell, in our DFT code (144 atoms): 19 s on one H200.", "HSE06 electron–phonon couplings with the band edges in our DFT code (145 atoms): 172 s on one H100.", "DD-r²SCAN in our DFT code: both charges' relaxations, the points of both curves, and the searches for lower electronic states (145 atoms): 316 s on one H100.", "DD-r²SCAN relaxation of the perfect supercell, and band edges in the primitive cell, in our DFT code (144 atoms): 26 s on one H200.", "HISS in our DFT code: both charges' relaxations, the points of both curves, and the searches for lower electronic states (145 atoms): 389 s on one H100.", "HISS relaxation of the perfect supercell, and band edges in the primitive cell, in our DFT code (144 atoms): 49 s on one H200.", "r²SCAN in our DFT code: both charges' relaxations, the points of both curves, and the searches for lower electronic states (145 atoms): 1,382 s on 32 vCPUs (AMD EPYC 9755).", "r²SCAN relaxation of the perfect supercell, and band edges in the primitive cell, in our DFT code (144 atoms): 21 s on 32 vCPUs (AMD EPYC)."]}